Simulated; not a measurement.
{"formula": "Ti4Ru3Pd", "space_group": "Pmmm", "property": "magnetic ground state among collinear orders", "method": {"name": "r²SCAN", "program": "dft", "known_error": "On metals with no moment on V to Ni or in an f shell in our tests, it told rightly whether a magnet has a net moment or is an antiferromagnet in 4 of 7, gave moments to 7 of 18 that have no magnetic order, and made weak magnets' moments several times too large. Its competing phases and elements may have used any of our builds. Put on one zero, their energies agreed within 0.13 meV per atom in nine of ten, but about one magnetic run in fifty ended in another state."}, "notes": ["The moments are spins alone, and a site's is that within a sphere whose radius is about 0.4 of its atom's shortest bond.", "A label such as Ti2 counts that element's sites, in the structure's order."], "caution": "Some of these results are doubtful; see the notes after them.", "values": {"magnetic_order": "antiferromagnetic", "kind_of_order_is_decided_in_this_method": false, "net_moment_μB_per_formula_unit": 0.0, "site_moments_μB": {"Ti2": [0.21, -0.21], "Ti3": [0.07, -0.07], "Pd": [0.11, -0.11]}, "list_of_orders": [{"order": "the ground state's order (spins opposed in all of the Ti2–Ti2 pairs at 8.69 Å)", "energy_meV_per_magnetic_atom": -0.7}, {"order": "parallel spins", "energy_meV_per_magnetic_atom": 0}, {"order": "no moments", "energy_meV_per_magnetic_atom": 1.4}]}, "structure": {"cell": {"a": 3.092, "b": 4.372, "c": 8.695}, "sites": [["Ti", "1a", 0, 0, 0], ["Ti", "1c", 0, 0, 0.5], ["Ti", "2r", 0, 0.5, 0.2425], ["Ru", "1f", 0.5, 0.5, 0], ["Ru", "2s", 0.5, 0, 0.2503], ["Pd", "1h", 0.5, 0.5, 0.5]], "relaxed_in": "r²SCAN", "starting_structure": "a calculated one from the Alexandria database"}, "ground_state": {"method": "r²SCAN", "program": "dft", "energy_above_hull_meV_per_atom": 54}, "notes_on_the_results": {"notes": ["By their coarse meshes of k-points, the list's energies can be several meV off.", "The magnetic order is undecided, since the lowest states are too close to rank with confidence. One of them has a net moment of 0.5 μB per formula unit, and the values are for another. Spins are parallel out to 8.03 Å, and opposed in all of the Pd–Pd pairs at 8.69 Å and in all of the Ti2–Ti2 pairs at 8.69 Å. The spins form alternating (001) layers, 8.7 Å apart. DFT often gives a metal weak moments that the real one lacks, so this one's may not be real.", "This is the lowest state found from nine collinear starts. The list's distances and energies, per magnetic atom, are from rougher runs with fewer k-points, on the structure relaxed from parallel spins. With the two compared states relaxed and with the full k-points, this state lies 0.6 meV per magnetic atom below parallel spins. The atoms that count as magnetic here are 1/4 of the Ti and all of the Pd."]}}